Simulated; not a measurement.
{"formula": "Hf2ZrNi4Bi2Sb2", "space_group": "I-42m", "property": "Mössbauer parameters", "of": {"nucleus": "121Sb"}, "method": {"name": "r²SCAN", "program": "dft", "known_error": "In our tests its isomer shifts missed 16 measured ones by 0.5 mm/s on average, and its quadrupole couplings missed 83 measured ones of various elements, three of them Sb's, by 10% in the median."}, "notes": ["The parameters are for atoms at rest. Velocities are for the γ ray of 37.13 keV. The coupling is eQVzz, for the ground level's tabulated quadrupole moment Q of −543 mb (Stone, IAEA, INDC(NDS)-0833, 2021).", "The isomer shift is against InSb, from the density at the nucleus by a straight line that is fitted to the measured shifts of 16 sites. In our tests that line put InSb itself at +0.47 mm/s, and not at zero. How well it ranks similar crystals hasn't been tested.", "Spin–orbit coupling is left out, which can move the gradients at and beside Hf, Bi and Sb. In our tests it moved some heavy elements' by next to nothing, and Bi's in Bi₂Se₃ by over half.", "The remaining notes are on the crystal's structure and ground state.", "Without spin–orbit coupling, the gap in r²SCAN of a compound of Pb, Bi or Po can be far wider than the real one, as it is in PbTe and Bi₂Te₃."], "structure": {"cell": {"a": 6.101, "c": 12.155}, "sites": [["Hf", "4d", 0, 0.5, 0.25], ["Zr", "2a", 0, 0, 0], ["Ni", "8i", 0.2383, 0.2383, 0.1342], ["Bi", "4c", 0, 0.5, 0], ["Sb", "4e", 0, 0, 0.2621]], "relaxed_in": "r²SCAN", "starting_structure": "a calculated one from the Open Quantum Materials Database"}, "values": {"sites": {"Sb": {"isomer_shift_mm_per_s": 2.44, "quadrupole_coupling_mm_per_s": 2.87, "Vzz_1e21_V_per_m2": -6.55, "asymmetry": 0.02, "Vzz_axis": "at right angles to c"}}}, "ground_state": {"method": "r²SCAN", "program": "dft", "energy_above_hull_meV_per_atom": 0, "magnetic_order": "none"}, "notes_on_the_results": {"notes": ["By Löwdin's projections, Sb's valence shell holds 1.53 s and 3.74 p electrons, of which the p orbital along the axis of Vzz holds 1.29 electrons, and the two across it 1.23 each on average. These counts move charge from anions to cations, so they compare only between sites with like neighbours, and to about 0.03 electron. In our tests an imbalance of under 0.2 electron followed the gradient poorly. In a few test crystals an s electron was worth about −19 mm/s of shift, and a p electron +1."]}, "run_times": {"this_property": ["r²SCAN single point with electric field gradients (11 atoms, 200 k-points): 31 s on 4 vCPUs (AMD EPYC).", "r²SCAN single point (11 atoms, 200 k-points): 40 s on 4 vCPUs (AMD EPYC).", "Together these used 4.7 vCPU-minutes."]}}